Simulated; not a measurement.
{"formula": "CsCuH2F8", "space_group": "C2/m", "property": "relaxed structure and formation energy", "method": {"name": "r²SCAN", "program": "dft", "known_error": "On oxides and halides in our tests, it missed measured formation enthalpies by 0.07 eV per atom and volumes by 1% on average. Its competing phases and elements may have used any of our builds. Put on one zero, their energies agreed within 0.13 meV per atom in nine of ten, but about one magnetic run in fifty ended in another state."}, "notes": ["A learned potential took the relaxation's first steps, and DFT finished it. No distortion of lower symmetry was looked for, except any that an order of spins or orbitals brings, so the crystal may be unstable against one.", "The hull is built from a list of measured and predicted phases of these elements, in the same method. Most of those were relaxed by a learned potential and then loosely by DFT, which in a few left the potential's cell as it was.", "In our tests the cohesive energies of 22 transition metals missed by 0.4 eV per atom on average, and a compound carries its elements' errors in proportion.", "A label such as F1 counts that element's sites, in the structure's order.", "The formation energy is relative to bcc Cs, fcc Cu, H₂ molecules and F₂ molecules.", "Our list of phases has no other structure of this formula, so none was compared.", "In our tests on oxides and fluorides of Cu or Ag that is beyond divalent, the gap in r²SCAN was typically 45 to 65% narrower than HSE06's, which may itself be too wide."], "values": {"formation_energy_eV_per_atom": -1.622, "energy_above_hull_meV_per_atom": 56, "cohesive_energy_eV_per_atom": 2.98, "band_gap_eV": 1.13, "gap_is_direct": false, "least_direct_gap_eV": 1.15, "density_g_per_cm3": 3.16, "volume_Å3_per_atom": 15.32, "magnetic_order": "none", "dimensions_of_bonding": 3, "is_polar": false, "nearest_neighbours_Å": {"H–F": 0.96, "Cu–F": 1.76, "Cs–F": 3.09}, "neighbours": {"Cs": "10 F (4 at 3.09, 4 at 3.17 and 2 at 3.25 Å)", "Cu": "6 F (4 at 1.76 and 2 at 1.77 Å) [CuF₆ octahedron]", "H": "1 F at 0.96 Å, facing 1 F at 1.57 Å (F–H···F 174°)", "F1": "1 H at 1.57 Å (bonded to another atom) and 1 Cu at 1.77 Å", "F2": "1 H at 0.96 Å and 3 Cs (2 at 3.17 and 1 at 3.25 Å)", "F3": "1 Cu at 1.76 Å and 1 Cs at 3.09 Å"}, "lowest_mixture_of_other_formulas": [{"formula": "Cs2CuH4F10", "space_group": "P2_1/c", "share_of_atoms": 0.708, "formation_energy_eV_per_atom": -1.97, "structure_is_by_analogy": true}, {"formula": "CuF3", "space_group": "R-3c", "share_of_atoms": 0.167, "formation_energy_eV_per_atom": -1.662, "structure_is_from": "our own calculations"}, {"formula": "F2", "space_group": "C2/c", "share_of_atoms": 0.125, "formation_energy_eV_per_atom": -0.048, "structure_is_from": "the Materials Project"}], "energy_above_that_mixture_meV_per_atom": 56}, "structure": {"cell": {"a": 8.517, "b": 5.449, "c": 8.158, "beta": 103.73}, "sites": [["Cs", "2a", 0, 0, 0], ["Cu", "2c", 0, 0, 0.5], ["H", "4i", 0.291, 0, 0.7406], ["F", "4i", 0.2134, 0, 0.5452], ["F", "4i", 0.3274, 0, 0.8608], ["F", "8j", -0.007, 0.2267, 0.3449]], "relaxed_in": "r²SCAN", "before_relaxation": {"source": "a calculated one from the Alexandria database", "space_group": "C2/m", "cell": {"a": 8.885, "b": 5.405, "c": 8.326, "beta": 105}, "sites": [["Cs", "2a", 0, 0, 0], ["Cu", "2c", 0, 0, 0.5], ["H", "4i", 0.2781, 0, 0.7496], ["F", "4i", 0.2112, 0, 0.5633], ["F", "4i", 0.3185, 0, 0.8709], ["F", "8j", 0.0008, 0.2328, 0.3458]]}}, "notes_on_the_results": {"notes": ["No moments survive from a start with parallel spins.", "The band gap is indirect, from the zone-boundary point k = (1, 0, −0.5) to the zone-boundary point k = (1, 0, 0). The least direct gap lies at the zone-boundary point k = (1, 0, −0.5). Here k is in the reciprocal axes of the conventional cell."]}, "run_times": {"relaxation_and_ground_state": ["The learned potential PET-MAD, first guess at the structure, which DFT may not use (12 atoms): 11 s on 4 vCPUs (AMD EPYC).", "r²SCAN single point, 2 runs (12 atoms): 25 s (63 k-points, spin-polarised) and 32 s (240 k-points) on 4 vCPUs (Intel Xeon).", "r²SCAN relaxation (12 atoms, 63 k-points, 7 steps): 5 s on 16 vCPUs (AMD EPYC).", "r²SCAN single point with band energies (12 atoms, 63 k-points, bands at 100 k-points): 11 s on 16 vCPUs (Intel Xeon).", "r²SCAN single point with band energies (12 atoms, 63 k-points, bands at 15 k-points): 17 s on 4 vCPUs (Intel Xeon).", "Together these used 9.9 vCPU-minutes."]}}